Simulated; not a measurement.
{"formula": "Ca3Fe7Si6O24", "space_group": "P1", "property": "relaxed structure and formation energy", "method": {"name": "r²SCAN+U (U = 2.5 eV on Fe)", "program": "dft", "known_error": "On oxides and halides with a U in our tests, it missed measured formation enthalpies by 0.03 eV per atom and volumes by 1% on average. Its competing phases and elements may have used any of our builds. Put on one zero, their energies agreed within 0.13 meV per atom in nine of ten, but about one magnetic run in fifty ended in another state."}, "notes": ["A learned potential took the relaxation's first steps, and DFT finished it. No distortion of lower symmetry was looked for, except any that an order of spins or orbitals brings, so the crystal may be unstable against one.", "The hull is built from a list of measured and predicted phases of these elements, in the same method. Most of those were relaxed by a learned potential and then loosely by DFT, which in a few left the potential's cell as it was.", "The energies of the metals with a U, and of O₂, F₂ and Cl₂, each have a shift that is fitted to measured formation enthalpies.", "A label such as Ca1 counts that element's sites, in the structure's order.", "The formation energy is relative to fcc Ca, Fe's fitted energy, diamond Si and O₂'s fitted energy.", "In our tests on oxides, the gap in r²SCAN with a U missed measured ones by 0.5 eV on average, and was about as often too wide as too narrow.", "r²SCAN+U can choose the wrong magnetic order, or give one to a crystal that really has none.", "With a U, an order of the d orbitals can distort a crystal far more than it really does."], "caution": "Some of these results are doubtful; see the notes after them.", "structure": {"cell": {"a": 10.313, "b": 10.319, "c": 10.323, "alpha": 109.47, "beta": 109.45, "gamma": 109.44}, "sites": [["Ca", "1a", 0, 0, 0], ["Ca", "1a", 0.0002, 0.125, 0.3748], ["Ca", "1a", 0.1251, 0.1252, 0.7492], ["Ca", "1a", 0.2499, 0.4993, 0.7493], ["Ca", "1a", 0.2502, 0.8747, 0.8746], ["Ca", "1a", 0.6254, 0.8749, 0.9998], ["Fe", "1a", 0.1287, 0.6211, 0.2558], ["Fe", "1a", 0.3744, 0.7494, 0.1295], ["Fe", "1a", 0.376, 0.7501, 0.6201], ["Fe", "1a", 0.3801, 0.2543, 0.1287], ["Fe", "1a", 0.3815, 0.2492, 0.6242], ["Fe", "1a", 0.5009, 0.6222, 0.3727], ["Fe", "1a", 0.5015, 0.9974, 0.4965], ["Fe", "1a", 0.6239, 0.3752, 0.4982], ["Fe", "1a", 0.7515, 0.377, 0.8782], ["Fe", "1a", 0.752, 0.5072, 0.2544], ["Fe", "1a", 0.8689, 0.2505, 0.6248], ["Fe", "1a", 0.8705, 0.7457, 0.6208], ["Fe", "1a", 0.8744, 0.2555, 0.1247], ["Fe", "1a", 0.876, 0.7445, 0.1251], ["Si", "1a", 0.1233, 0.8707, 0.4956], ["Si", "1a", 0.124, 0.3776, 0.002], ["Si", "1a", 0.2529, 0.3785, 0.3745], ["Si", "1a", 0.2545, 0.0018, 0.2535], ["Si", "1a", 0.5023, 0.1266, 0.8726], ["Si", "1a", 0.5039, 0.4993, 0.0018], ["Si", "1a", 0.6243, 0.1268, 0.2533], ["Si", "1a", 0.626, 0.621, 0.748], ["Si", "1a", 0.7461, 0.8725, 0.3748], ["Si", "1a", 0.7478, 0.0018, 0.748], ["Si", "1a", 0.9962, 0.6212, 0.873], ["Si", "1a", 0.998, 0.5003, 0.4958], ["O", "1a", 0.0715, 0.2421, 0.2307], ["O", "1a", 0.0721, 0.9534, 0.2155], ["O", "1a", 0.0788, 0.341, 0.8207], ["O", "1a", 0.079, 0.8646, 0.633], ["O", "1a", 0.171, 0.0527, 0.533], ["O", "1a", 0.171, 0.2423, 0.01], ["O", "1a", 0.1785, 0.6595, 0.9207], ["O", "1a", 0.1793, 0.6438, 0.6332], ["O", "1a", 0.2607, 0.046, 0.1161], ["O", "1a", 0.2623, 0.3408, 0.5187], ["O", "1a", 0.2648, 0.8305, 0.4966], ["O", "1a", 0.2683, 0.5576, 0.1439], ["O", "1a", 0.2886, 0.5588, 0.4141], ["O", "1a", 0.2934, 0.8597, 0.2524], ["O", "1a", 0.3675, 0.1357, 0.9202], ["O", "1a", 0.3676, 0.3549, 0.8206], ["O", "1a", 0.3935, 0.3775, 0.3334], ["O", "1a", 0.3959, 0.1495, 0.4316], ["O", "1a", 0.465, 0.6428, 0.0107], ["O", "1a", 0.465, 0.9452, 0.8281], ["O", "1a", 0.4807, 0.9454, 0.1159], ["O", "1a", 0.482, 0.6594, 0.7384], ["O", "1a", 0.4968, 0.1581, 0.7257], ["O", "1a", 0.5024, 0.4599, 0.1434], ["O", "1a", 0.5656, 0.8358, 0.3351], ["O", "1a", 0.5677, 0.8581, 0.6061], ["O", "1a", 0.5843, 0.2679, 0.2527], ["O", "1a", 0.5881, 0.442, 0.7154], ["O", "1a", 0.6619, 0.1584, 0.4321], ["O", "1a", 0.6654, 0.6221, 0.6065], ["O", "1a", 0.6823, 0.2682, 0.0164], ["O", "1a", 0.6841, 0.539, 0.0377], ["O", "1a", 0.7478, 0.7316, 0.4154], ["O", "1a", 0.7528, 0.148, 0.715], ["O", "1a", 0.7687, 0.137, 0.2153], ["O", "1a", 0.7699, 0.7583, 0.9292], ["O", "1a", 0.7843, 0.8637, 0.231], ["O", "1a", 0.7847, 0.046, 0.9292], ["O", "1a", 0.8547, 0.443, 0.7257], ["O", "1a", 0.8573, 0.5414, 0.4964], ["O", "1a", 0.8825, 0.0537, 0.5191], ["O", "1a", 0.8827, 0.9544, 0.7391], ["O", "1a", 0.9594, 0.6233, 0.0164], ["O", "1a", 0.9657, 0.4628, 0.3168], ["O", "1a", 0.9759, 0.7291, 0.3172], ["O", "1a", 0.9797, 0.3741, 0.0381], ["O", "1a", 0.9878, 0.3557, 0.5331], ["O", "1a", 0.9894, 0.7584, 0.8286]], "relaxed_in": "r²SCAN+U (U = 2.5 eV on Fe)", "before_relaxation": {"source": "a calculated one from the Materials Project", "space_group": "I4_132", "cell": {"a": 12.037}, "sites": [["Ca", "12c", 0.125, 0, 0.25], ["Fe", "12d", 0.625, 0, 0.25], ["Fe", "16e", 0.2526, 0.2526, 0.2526], ["Si", "24f", 0.3781, 0, 0.25], ["O", "48i", 0.0332, 0.0522, 0.6582], ["O", "48i", 0.0411, 0.4514, 0.1548]]}}, "values": {"formation_energy_eV_per_atom": -2.602, "energy_above_hull_meV_per_atom": 25, "band_gap_eV": 1.74, "gap_is_direct": false, "least_direct_gap_eV": 1.76, "density_g_per_cm3": 4.17, "volume_Å3_per_atom": 10.58, "magnetic_order": "ferrimagnetic", "kind_of_order_is_decided_in_this_method": true, "net_moment_μB_per_formula_unit": 5.0, "dimensions_of_bonding": 3, "is_polar": true, "nearest_neighbours_Å": {"Si–O": 1.64, "Fe–O": 1.99, "Ca–O": 2.35}, "neighbours": {"Ca1, Ca2, Ca3, Ca4, Ca5 and Ca6": "8 O at 2.35 to 2.48 Å", "Fe1, Fe6, Fe7, Fe8, Fe9 and Fe10": "8 O at 2.21 to 2.52 Å", "Fe2, Fe3, Fe4, Fe5, Fe11, Fe12, Fe13 and Fe14": "6 O at 1.99 to 2.04 Å [FeO₆ octahedron]", "Si1, Si2, Si3, Si4, Si5, Si6, Si7, Si8, Si9, Si10, Si11 and Si12": "4 O at 1.64 to 1.65 Å [SiO₄ tetrahedron, angles 99 to 116°]", "O1, O2, O3, O4, O5, O6, O7, O8, O9, O10, O15, O16, O19, O20, O21, O22, O35, O36, O37, O38, O41, O42, O47 and O48": "1 Si at 1.64 Å, 1 Fe at 2.02 to 2.04 Å (Si–O–Fe 132 to 133°) and 2 Ca at 2.35 to 2.48 Å", "O11, O17, O24, O27, O30, O33 and O40": "1 Si at 1.64 to 1.65 Å and 3 Fe at 2.00 to 2.49 Å", "O12, O13, O18, O23, O25, O26, O28, O29, O31, O32, O34, O39, O44, O45 and O46": "1 Si at 1.64 Å and 3 Fe (1 at 1.99 to 2.00 and 2 at 2.24 to 2.50 Å)", "O14": "1 Si at 1.64 Å and 3 Fe (1 at 2.00, 1 at 2.23 and 1 at 2.50 Å)", "O43": "1 Si at 1.64 Å and 3 Fe (1 at 2.00, 1 at 2.24 and 1 at 2.52 Å)"}, "shortest_distances_of_other_pairs_Å": {"Fe–Si": 2.94, "Ca–Si": 3.01, "Fe–Fe": 3.23, "Ca–Fe": 3.37, "Si–Si": 3.6, "Ca–Ca": 3.64}, "lowest_mixture_of_other_formulas": [{"formula": "Ca3Fe2Si3O12", "space_group": "Ia-3d", "share_of_atoms": 0.5, "formation_energy_eV_per_atom": -2.969, "structure_is_from": "the Materials Project"}, {"formula": "Fe3O4", "space_group": "Imma", "share_of_atoms": 0.175, "formation_energy_eV_per_atom": -1.65, "structure_is_from": "the Materials Project"}, {"formula": "Fe2SiO4", "space_group": "Pnma", "share_of_atoms": 0.175, "formation_energy_eV_per_atom": -2.203, "structure_is_from": "the Materials Project"}, {"formula": "SiO2", "space_group": "P3_221", "share_of_atoms": 0.15, "formation_energy_eV_per_atom": -3.12, "structure_is_from": "the Materials Project"}], "energy_above_that_mixture_meV_per_atom": 25}, "notes_on_the_results": {"notes": ["The crystal's structure is within 0.1 Å of space group C2.", "The crystal's relaxation began in space group I4_132 with 80 atoms in the primitive cell, and didn't keep that symmetry.", "Through its 8 O, each Ca shares edges with 4 Ca, 4 Fe and 2 Si, and corners with 4 Si. Through its 6 to 8 O, each Fe shares edges with 0 to 3 Ca, 3 to 8 Fe and 0 to 2 Si, and corners with 4 to 6 Si. Through its 4 O, each Si shares edges with 1 Ca and 1 Fe, and corners with 2 Ca and 6 Fe.", "No other structure of this formula was found to lie lower.", "Occupations of the d shells' natural orbitals, out of 1 for each spin, with U = 2.5 eV on Fe: Fe8, majority 1.00 × 5 and minority 0.99, 0.08, 0.07, 0.04, 0.03; Fe10, majority 1.00 × 5 and minority 0.99, 0.08, 0.07, 0.04, 0.03; Fe1, majority 1.00 × 5 and minority 0.99, 0.08, 0.07, 0.05, 0.03; Fe7, majority 1.00 × 5 and minority 0.99, 0.08, 0.07, 0.04, 0.03. Other sites are left out.", "The electrons with a U may settle in several states, and this is the lowest that a search found in this cell. The orbitals with a U have less symmetry than the starting structure, and the atoms were free to follow.", "The band gap is indirect, from the zone-boundary point k = (0, 0.5, 0) to Γ. Both edges of the gap belong to the minority spin. The least direct gap within one spin lies at a point near k = (0.06, 0.11, 0.06). Here k is in the reciprocal axes of the conventional cell."]}, "run_times": {"relaxation_and_ground_state": ["The learned potential PET-OMat, first guess at the structure, which DFT may not use (80 atoms): 8 s on 4 vCPUs (Intel Xeon).", "r²SCAN+U single point, 21 runs (spin-polarised): from 84 s (80 atoms, 8 k-points, light settings) to 8.6 min (160 atoms, 4 k-points, light settings) on 4 vCPUs, summing to 91 min.", "r²SCAN+U single point, 41 runs: from 24 s (80 atoms, 8 k-points, spin-polarised, light settings) to 6.5 min (80 atoms, 4×4×4 k-mesh, spin-polarised) on 16 vCPUs, summing to 47 min.", "r²SCAN+U single point, 4 runs (spin-polarised): from 5 s (80 atoms, 8 k-points, light settings) to 22 s (160 atoms, 32 k-points) on one H100 GPU, summing to 36 s.", "r²SCAN+U single point (160 atoms, 32 k-points, spin-polarised): 8.4 min on 32 vCPUs (AMD EPYC).", "r²SCAN+U search for the lowest filling of the orbitals (80 atoms, 2×2×2 k-mesh, spin-polarised, light settings): 49 min on 32 vCPUs (Intel Xeon).", "r²SCAN+U search for the lowest filling of the orbitals, 2 runs (80 atoms, 8 k-points, spin-polarised, light settings): 2.6 to 8.2 min each on 16 vCPUs.", "r²SCAN+U relaxation, 4 runs (80 atoms, spin-polarised): from 2.2 min (18 k-points, 4 steps) to 5.8 min (4×4×4 k-mesh, 2 steps) on 16 vCPUs (AMD EPYC), summing to 16 min.", "r²SCAN+U single point with band energies, 3 runs (80 atoms, 4×4×4 k-mesh, spin-polarised): from 4.4 min (bands at 19 k-points) to 8.4 min (bands at 37 k-points) on 16 vCPUs, summing to 20 min.", "Together these used 62 vCPU-hours and 36 s of an H100."]}}